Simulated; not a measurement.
{"formula": "Cu10GaAl6", "space_group": "P-31m", "property": "electric field gradients and quadrupole couplings", "method": {"name": "r²SCAN", "program": "dft", "known_error": "In our tests on 74 crystals, 83 quadrupole couplings of various elements lay typically 10% from the measured ones, and within 25% four times in five, though small ones can be far off."}, "notes": ["The gradients are for atoms at rest. Vzz is the tensor's principal value of largest size. A coupling is the size of eQVzz/h, for the isotope's tabulated quadrupole moment Q (Stone, IAEA, INDC(NDS)-0833, 2021). A site's number counts its element's sites in the structure's order."], "caution": "Some of these results are doubtful; see the notes after them.", "values": {"sites": {"Cu1": {"Vzz_1e21_V_per_m2": -3.12, "asymmetry": 0.0, "Vzz_axis": "along c (towards a neighbouring Cu)", "isotope": "63Cu", "quadrupole_coupling_size_MHz": 16.6, "highest_NQR_line_MHz": 8.29}, "Cu2": {"Vzz_1e21_V_per_m2": -0.94, "asymmetry": 0.0, "Vzz_axis": "along c (towards a neighbouring Cu)", "isotope": "63Cu", "quadrupole_coupling_size_MHz": 5.03, "highest_NQR_line_MHz": 2.51}, "Cu3": {"Vzz_1e21_V_per_m2": -1.28, "asymmetry": 0.97, "isotope": "63Cu", "quadrupole_coupling_size_MHz": 6.82, "highest_NQR_line_MHz": 3.91}, "Ga": {"Vzz_1e21_V_per_m2": 1.2, "asymmetry": 0.0, "isotope": "69Ga", "quadrupole_coupling_size_MHz": 4.95, "highest_NQR_line_MHz": 2.48}, "Al": {"Vzz_1e21_V_per_m2": 1.61, "asymmetry": 0.43, "isotope": "27Al", "quadrupole_coupling_size_MHz": 5.71, "highest_NQR_line_MHz": 1.66}}}, "structure": {"cell": {"a": 7.113, "c": 5.059}, "sites": [["Cu", "2c", "1/3", "2/3", 0], ["Cu", "2d", "1/3", "2/3", 0.5], ["Cu", "6k", 0.3023, 0, 0.3316], ["Ga", "1a", 0, 0, 0], ["Al", "6k", 0.3559, 0, 0.8132]], "relaxed_in": "r²SCAN", "starting_structure": "a calculated one from the Alexandria database"}, "ground_state": {"method": "r²SCAN", "program": "dft", "energy_above_hull_meV_per_atom": 86, "magnetic_order": "none"}, "notes_on_the_results": {"notes": ["At Cu3, a coarser mesh of k-points changes the gradient by 6%.", "By Löwdin's projections, Cu1's d orbitals hold 9.73 electrons, and dxy + dx²−y² − (dxz + dyz)/2 − dz² is −0.04, with z along the axis of Vzz; Cu2's d orbitals hold 9.75 electrons, and dxy + dx²−y² − (dxz + dyz)/2 − dz² is −0.01, with z along the axis of Vzz; Cu3's d orbitals hold 9.74 electrons, and dxy + dx²−y² − (dxz + dyz)/2 − dz² is +0.01, with z along the axis of Vzz. These counts move charge from anions to cations, so they compare only between sites with like neighbours, and to about 0.03 electron. A positive imbalance makes Vzz more positive, but uneven p orbitals, which aren't counted, often outweigh it.", "At Ga and Al, a coarser mesh of k-points may change the gradient by up to a quarter, or by 0.04 × 10²¹ V/m² where it is small.", "Where the asymmetry is near 1, Vzz's sign and axis say little."]}, "run_times": {"this_property": ["r²SCAN single point with electric field gradients, 2 runs (17 atoms): 16 s (490 k-points) and 47 s (1,053 k-points) on 16 vCPUs (Intel Xeon).", "r²SCAN single point (17 atoms, 490 k-points): 24 s on 16 vCPUs (Intel Xeon).", "Together these used 23 vCPU-minutes."]}}